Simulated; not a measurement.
{"formula": "ThIr2Zn2", "space_group": "P4/mmm", "property": "plasma frequency and Fermi velocity", "method": {"name": "r²SCAN", "program": "The DFT code and BoltzTraP2 26.3.1", "known_error": "In our tests on 28 metals, its plasma frequencies missed the measured ones by 13% in the median and were mostly too high, most of all in the magnets Fe and FeSn, at 1.7 and 2.6 times the measured."}, "notes": ["BoltzTraP2 interpolated the bands from 220 irreducible k-points. The sums over the Fermi surface are at 300 K, without spin–orbit coupling. The plasma frequency is Drude's, unscreened. All electrons are taken to have one mean free path λ, which isn't calculated. Correlations that make electrons heavier are left out."], "values": {"plasma_frequency_eV": 4.44, "rms_fermi_velocity_1e5_m_per_s": 6.14, "resistivity_times_mean_free_path_1e-16_ohm_m2": 16.2, "lowest_plasma_frequency_eV": 3.67, "highest_plasma_frequency_eV": 4.78, "resistivity_times_mean_free_path_along_best_axis_1e-16_ohm_m2": 13.9, "resistivity_times_mean_free_path_along_worst_axis_1e-16_ohm_m2": 23.8}, "structure": {"cell": {"a": 3.971, "c": 5.85}, "sites": [["Th", "1a", 0, 0, 0], ["Ir", "2h", 0.5, 0.5, 0.2242], ["Zn", "2e", 0, 0.5, 0.5]], "relaxed_in": "r²SCAN", "starting_structure": "a calculated one from the Alexandria database"}, "ground_state": {"method": "r²SCAN", "program": "dft", "energy_above_hull_meV_per_atom": 0, "magnetic_order": "none"}, "notes_on_the_results": {"notes": ["The plasma frequency is 4.78 eV in the ab plane and 3.67 along c, with a root mean square of 4.44. On their own k-mesh, these sums have 0.37 states per eV and atom at the Fermi level.", "The resistivity times λ is 13.9 × 10⁻¹⁶ Ω m² in the ab plane and 23.8 along c, with a harmonic mean of 16.2."]}, "run_times": {"this_property": ["r²SCAN single point with band energies, 3 runs (5 atoms, 490 k-points): from 13 s (bands at 90 k-points) to 18 s (bands at 320 k-points) on 4 vCPUs (Intel Xeon), summing to 44 s.", "BoltzTraP2, band interpolation and Boltzmann transport, 2 runs (5 atoms, 5 bands): 7 s (90 irreducible k-points) and 8 s (220 irreducible k-points) on 4 vCPUs (AMD EPYC).", "Together these used 3.9 vCPU-minutes."]}}